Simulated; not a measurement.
{"material": "amorphous Hf₀.₇Sn₀.₃O₁.₇₁N₀.₁₉ on 4H-SiC", "family": "amorphous insulators on GaN and silicon carbide", "design": {"channel": "4H-SiC", "host": "Hf", "guest": "Sn", "share": 0.3, "nitrogen": 0.1}, "what": "one periodic stack of partly crystallised Hf₀.₇Sn₀.₃O₁.₇₁N₀.₁₉ and 4H-SiC(0001), with two interfaces", "formula": "Hf23Sn10C120H24N8O66Si120", "method": "Quenched from the melt with the learned potential PET-MAD, and partly relaxed in r²SCAN with the channel's inner planes held. The barriers use this stack's line-up, HSE06 edges for the channel, and dielectric-dependent PBE0 edges for the vibrating glass. The channel is two mirrored halves, whose backs are capped with hydrogen and face each other across a gap.", "check_against_measurements": {"summary": "Barriers for holes were compared with 18 photoemission values from three groups, mostly of simple oxides on GaN. A change of insulator within one group's values was 0.63 eV off, against 1.03 eV for predicting no change, but among the metal oxides alone it was hardly better than predicting no change. Barriers for electrons failed the same check (1.6 eV off, no better than no change), and oxynitrides, the interface's own dipole and the other properties are unchecked.", "properties": {"barrier for holes": {"bar": "missed, with an error in a change of 0.63 eV, where 0.5 was allowed and predicting no change gives 1.03", "least_change_taken_as_resolved": "0.65 eV"}}, "failed": {"barrier for electrons": "an error in a change of 1.63 eV, against a bar of 0.50 and 1.60 for predicting no change"}}, "known_limit": "Against 12 measured cases on GaN and SiC, ten of this method's conduction edges were within about 0.8 eV, as often high as low. MgO's was about 3 eV too low, and that of an oxide of Al and Ti 1.5 eV too high. So a change in the barrier for electrons between insulators was no better than predicting none.", "caveats": ["By our own rule, a cell is partly crystallised if its cations' strongest Bragg peak is over half a perfect crystal's. Glassy ones have 0.15 to 0.4 of it, and some lie between.", "The hybrid's gaps of these glasses can miss those of real films by about 2 eV either way. Silica's is 9.9 eV against a measured 8.9 (Afanas'ev and Stesmans, 2000), and MgO's barriers on GaN are 2.3 eV for holes and 0.1 for electrons, against a measured 1.2 and 2.8 (Supardan and colleagues, 2019)."], "against_photoemission": "This very pair wasn't compared. In the check's HfO₂ on 4H-SiC, the insulator's conduction edge over the channel's valence edge is 0.23 eV above one group's measured value, and the barrier for holes is 0.57 eV above one group's measured value. Nitrogen moves the valence edge, and this design may miss by another amount.", "quench_ps": 13.8, "partly_crystallised": true, "strongest_bragg_peak_of_the_cations": 0.624, "barriers_ev": {"electrons": 0.369, "holes": 0.881}, "r2scan_gap_at_one_k_point_ev": 0.707, "largest_force_left_ev_angstrom": 0.113, "structure_from_learned_potential": {"lattice_angstrom": [[9.228, 5.328, 0.0], [-9.228, 5.328, 0.0], [0.0, 0.0, 43.756]], "sites_fractional": [["Si", 0.9993, 0.5009, 0.6268], ["Si", 0.1636, 0.8326, 0.6264], ["Si", 0.9926, 0.9933, 0.6293], ["Si", 0.1697, 0.3337, 0.6261], ["Si", 0.3292, 0.665, 0.6267], ["Si", 0.3354, 0.1684, 0.628], ["Si", 0.4984, 0.5023, 0.6254], ["Si", 0.6623, 0.8342, 0.6263], ["Si", 0.496, 0.9984, 0.6271], ["Si", 0.6678, 0.3346, 0.6256], ["Si", 0.832, 0.6648, 0.6267], ["Si", 0.8314, 0.1654, 0.6281], ["C", 0.1649, 0.6662, 0.612], ["C", 0.3321, 0.0005, 0.6127], ["C", 0.1638, 0.1621, 0.614], ["C", 0.3328, 0.5011, 0.6114], ["C", 0.4966, 0.8327, 0.6122], ["C", 0.4999, 0.3352, 0.612], ["C", 0.6667, 0.6688, 0.6126], ["C", 0.8309, 1.0, 0.6129], ["C", 0.6653, 0.1647, 0.613], ["C", 0.8338, 0.5009, 0.6117], ["C", 0.9969, 0.8319, 0.6125], ["C", 0.9988, 0.3321, 0.6132], ["Si", 0.1663, 0.6665, 0.5689], ["Si", 0.3332, 0.0003, 0.5692], ["Si", 0.1658, 0.1651, 0.5698], ["Si", 0.3331, 0.5002, 0.5685], ["Si", 0.4993, 0.8333, 0.5689], ["Si", 0.4996, 0.3335, 0.5688], ["Si", 0.6669, 0.6673, 0.5689], ["Si", 0.8332, 0.0003, 0.5693], ["Si", 0.6665, 0.1659, 0.5692], ["Si", 0.8338, 0.5006, 0.5687], ["Si", 0.9994, 0.8333, 0.5692], ["Si", 0.9994, 0.3328, 0.5693], ["C", 0.1667, 0.5, 0.5545], ["C", 0.3333, 0.8333, 0.5545], ["C", 0.1667, 1.0, 0.5545], ["C", 0.3333, 0.3333, 0.5545], ["C", 0.5, 0.6667, 0.5545], ["C", 0.5, 0.1667, 0.5545], ["C", 0.6667, 0.5, 0.5545], ["C", 0.8333, 0.8333, 0.5545], ["C", 0.6667, 1.0, 0.5545], ["C", 0.8333, 0.3333, 0.5545], ["C", 0.0, 0.6667, 0.5545], ["C", 0.0, 0.1667, 0.5545], ["Si", 0.1667, 0.5, 0.5112], ["Si", 0.3333, 0.8333, 0.5112], ["Si", 0.1667, 1.0, 0.5112], ["Si", 0.3333, 0.3333, 0.5112], ["Si", 0.5, 0.6667, 0.5112], ["Si", 0.5, 0.1667, 0.5112], ["Si", 0.6667, 0.5, 0.5112], ["Si", 0.8333, 0.8333, 0.5112], ["Si", 0.6667, 1.0, 0.5112], ["Si", 0.8333, 0.3333, 0.5112], ["Si", 0.0, 0.6667, 0.5112], ["Si", 0.0, 0.1667, 0.5112], ["C", 0.1667, 0.6667, 0.4968], ["C", 0.3333, 0.0, 0.4968], ["C", 0.1667, 0.1667, 0.4968], ["C", 0.3333, 0.5, 0.4968], ["C", 0.5, 0.8333, 0.4968], ["C", 0.5, 0.3333, 0.4968], ["C", 0.6667, 0.6667, 0.4968], ["C", 0.8333, 0.0, 0.4968], ["C", 0.6667, 0.1667, 0.4968], ["C", 0.8333, 0.5, 0.4968], ["C", 0.0, 0.8333, 0.4968], ["C", 0.0, 0.3333, 0.4968], ["Si", 0.1667, 0.6667, 0.4537], ["Si", 0.3333, 0.0, 0.4537], ["Si", 0.1667, 0.1667, 0.4537], ["Si", 0.3333, 0.5, 0.4537], ["Si", 0.5, 0.8333, 0.4537], ["Si", 0.5, 0.3333, 0.4537], ["Si", 0.6667, 0.6667, 0.4537], ["Si", 0.8333, 0.0, 0.4537], ["Si", 0.6667, 0.1667, 0.4537], ["Si", 0.8333, 0.5, 0.4537], ["Si", 0.0, 0.8333, 0.4537], ["Si", 0.0, 0.3333, 0.4537], ["C", 1.0, 0.5, 0.4394], ["C", 0.1667, 0.8333, 0.4394], ["C", 0.0, 0.0, 0.4394], ["C", 0.1667, 0.3333, 0.4394], ["C", 0.3333, 0.6667, 0.4394], ["C", 0.3333, 0.1667, 0.4394], ["C", 0.5, 0.5, 0.4394], ["C", 0.6667, 0.8333, 0.4394], ["C", 0.5, 1.0, 0.4394], ["C", 0.6667, 0.3333, 0.4394], ["C", 0.8333, 0.6667, 0.4394], ["C", 0.8333, 0.1667, 0.4394], ["Si", 1.0, 0.5, 0.3961], ["Si", 0.1667, 0.8333, 0.3961], ["Si", 0.0, 0.0, 0.3961], ["Si", 0.1667, 0.3333, 0.3961], ["Si", 0.3333, 0.6667, 0.3961], ["Si", 0.3333, 0.1667, 0.3961], ["Si", 0.5, 0.5, 0.3961], ["Si", 0.6667, 0.8333, 0.3961], ["Si", 0.5, 1.0, 0.3961], ["Si", 0.6667, 0.3333, 0.3961], ["Si", 0.8333, 0.6667, 0.3961], ["Si", 0.8333, 0.1667, 0.3961], ["C", 0.1667, 0.6667, 0.3817], ["C", 0.3333, 0.0, 0.3817], ["C", 0.1667, 0.1667, 0.3817], ["C", 0.3333, 0.5, 0.3817], ["C", 0.5, 0.8333, 0.3817], ["C", 0.5, 0.3333, 0.3817], ["C", 0.6667, 0.6667, 0.3817], ["C", 0.8333, 0.0, 0.3817], ["C", 0.6667, 0.1667, 0.3817], ["C", 0.8333, 0.5, 0.3817], ["C", 0.0, 0.8333, 0.3817], ["C", 0.0, 0.3333, 0.3817], ["H", 0.1667, 0.6667, 0.3573], ["H", 0.3333, 0.0, 0.3573], ["H", 0.1667, 0.1667, 0.3573], ["H", 0.3333, 0.5, 0.3573], ["H", 0.5, 0.8333, 0.3573], ["H", 0.5, 0.3333, 0.3573], ["H", 0.6667, 0.6667, 0.3573], ["H", 0.8333, 0.0, 0.3573], ["H", 0.6667, 0.1667, 0.3573], ["H", 0.8333, 0.5, 0.3573], ["H", 0.0, 0.8333, 0.3573], ["H", 0.0, 0.3333, 0.3573], ["Si", 0.0033, 0.5085, 0.0002], ["Si", 0.1685, 0.8388, 0.0012], ["Si", 0.0029, 0.0066, 0.9995], ["Si", 0.1726, 0.3413, 0.9985], ["Si", 0.3332, 0.67, 0.9995], ["Si", 0.3411, 0.1724, 0.9993], ["Si", 0.5011, 0.5055, 0.0005], ["Si", 0.6684, 0.8351, 0.9996], ["Si", 0.5027, 0.001, 0.0003], ["Si", 0.6705, 0.3358, 0.0012], ["Si", 0.8313, 0.6697, 0.999], ["Si", 0.8316, 0.1667, 0.9991], ["C", 0.1683, 0.6712, 0.0155], ["C", 0.3371, 0.0048, 0.0148], ["C", 0.1719, 0.1722, 0.0135], ["C", 0.3351, 0.5044, 0.0151], ["C", 0.5019, 0.8346, 0.0146], ["C", 0.5043, 0.3389, 0.0146], ["C", 0.6678, 0.67, 0.0149], ["C", 0.8346, 0.0026, 0.0144], ["C", 0.6682, 0.1688, 0.0152], ["C", 0.8351, 0.5046, 0.0147], ["C", 0.9989, 0.8369, 0.014], ["C", 0.0009, 0.3365, 0.0128], ["Si", 0.1671, 0.6673, 0.0577], ["Si", 0.3342, 0.001, 0.0574], ["Si", 0.1678, 0.1681, 0.0569], ["Si", 0.3331, 0.5003, 0.0575], ["Si", 0.5002, 0.8332, 0.0572], ["Si", 0.5006, 0.3342, 0.0574], ["Si", 0.6669, 0.6674, 0.0575], ["Si", 0.8332, 0.0002, 0.0572], ["Si", 0.667, 0.1668, 0.0576], ["Si", 0.8337, 0.5011, 0.0574], ["Si", 0.9992, 0.8337, 0.0571], ["Si", 0.0007, 0.3338, 0.0567], ["C", 0.1667, 0.5, 0.0718], ["C", 0.3333, 0.8333, 0.0718], ["C", 0.1667, 1.0, 0.0718], ["C", 0.3333, 0.3333, 0.0718], ["C", 0.5, 0.6667, 0.0718], ["C", 0.5, 0.1667, 0.0718], ["C", 0.6667, 0.5, 0.0718], ["C", 0.8333, 0.8333, 0.0718], ["C", 0.6667, 1.0, 0.0718], ["C", 0.8333, 0.3333, 0.0718], ["C", 0.0, 0.6667, 0.0718], ["C", 0.0, 0.1667, 0.0718], ["Si", 0.1667, 0.5, 0.1151], ["Si", 0.3333, 0.8333, 0.1151], ["Si", 0.1667, 1.0, 0.1151], ["Si", 0.3333, 0.3333, 0.1151], ["Si", 0.5, 0.6667, 0.1151], ["Si", 0.5, 0.1667, 0.1151], ["Si", 0.6667, 0.5, 0.1151], ["Si", 0.8333, 0.8333, 0.1151], ["Si", 0.6667, 1.0, 0.1151], ["Si", 0.8333, 0.3333, 0.1151], ["Si", 0.0, 0.6667, 0.1151], ["Si", 0.0, 0.1667, 0.1151], ["C", 0.1667, 0.6667, 0.1295], ["C", 0.3333, 0.0, 0.1295], ["C", 0.1667, 0.1667, 0.1295], ["C", 0.3333, 0.5, 0.1295], ["C", 0.5, 0.8333, 0.1295], ["C", 0.5, 0.3333, 0.1295], ["C", 0.6667, 0.6667, 0.1295], ["C", 0.8333, 0.0, 0.1295], ["C", 0.6667, 0.1667, 0.1295], ["C", 0.8333, 0.5, 0.1295], ["C", 0.0, 0.8333, 0.1295], ["C", 0.0, 0.3333, 0.1295], ["Si", 0.1667, 0.6667, 0.1726], ["Si", 0.3333, 0.0, 0.1726], ["Si", 0.1667, 0.1667, 0.1726], ["Si", 0.3333, 0.5, 0.1726], ["Si", 0.5, 0.8333, 0.1726], ["Si", 0.5, 0.3333, 0.1726], ["Si", 0.6667, 0.6667, 0.1726], ["Si", 0.8333, 0.0, 0.1726], ["Si", 0.6667, 0.1667, 0.1726], ["Si", 0.8333, 0.5, 0.1726], ["Si", 0.0, 0.8333, 0.1726], ["Si", 0.0, 0.3333, 0.1726], ["C", 1.0, 0.5, 0.1869], ["C", 0.1667, 0.8333, 0.1869], ["C", 0.0, 0.0, 0.1869], ["C", 0.1667, 0.3333, 0.1869], ["C", 0.3333, 0.6667, 0.1869], ["C", 0.3333, 0.1667, 0.1869], ["C", 0.5, 0.5, 0.1869], ["C", 0.6667, 0.8333, 0.1869], ["C", 0.5, 1.0, 0.1869], ["C", 0.6667, 0.3333, 0.1869], ["C", 0.8333, 0.6667, 0.1869], ["C", 0.8333, 0.1667, 0.1869], ["Si", 1.0, 0.5, 0.2302], ["Si", 0.1667, 0.8333, 0.2302], ["Si", 0.0, 0.0, 0.2302], ["Si", 0.1667, 0.3333, 0.2302], ["Si", 0.3333, 0.6667, 0.2302], ["Si", 0.3333, 0.1667, 0.2302], ["Si", 0.5, 0.5, 0.2302], ["Si", 0.6667, 0.8333, 0.2302], ["Si", 0.5, 1.0, 0.2302], ["Si", 0.6667, 0.3333, 0.2302], ["Si", 0.8333, 0.6667, 0.2302], ["Si", 0.8333, 0.1667, 0.2302], ["C", 0.1667, 0.6667, 0.2446], ["C", 0.3333, 0.0, 0.2446], ["C", 0.1667, 0.1667, 0.2446], ["C", 0.3333, 0.5, 0.2446], ["C", 0.5, 0.8333, 0.2446], ["C", 0.5, 0.3333, 0.2446], ["C", 0.6667, 0.6667, 0.2446], ["C", 0.8333, 0.0, 0.2446], ["C", 0.6667, 0.1667, 0.2446], ["C", 0.8333, 0.5, 0.2446], ["C", 0.0, 0.8333, 0.2446], ["C", 0.0, 0.3333, 0.2446], ["H", 0.1667, 0.6667, 0.269], ["H", 0.3333, 0.0, 0.269], ["H", 0.1667, 0.1667, 0.269], ["H", 0.3333, 0.5, 0.269], ["H", 0.5, 0.8333, 0.269], ["H", 0.5, 0.3333, 0.269], ["H", 0.6667, 0.6667, 0.269], ["H", 0.8333, 0.0, 0.269], ["H", 0.6667, 0.1667, 0.269], ["H", 0.8333, 0.5, 0.269], ["H", 0.0, 0.8333, 0.269], ["H", 0.0, 0.3333, 0.269], ["O", 0.9431, 0.9345, 0.8493], ["O", 0.5545, 0.7718, 0.7876], ["Hf", 0.2891, 0.8347, 0.6972], ["O", 0.4374, 0.5488, 0.9066], ["Sn", 0.6386, 0.9915, 0.6948], ["O", 0.3407, 0.5203, 0.8478], ["O", 0.6807, 0.3348, 0.9637], ["O", 0.2519, 0.1003, 0.7835], ["O", 0.3946, 0.3861, 0.7176], ["O", 0.117, 0.9628, 0.9057], ["O", 0.3786, 0.9093, 0.7947], ["Hf", 0.8845, 0.7245, 0.7696], ["O", 0.9056, 0.7517, 0.7226], ["N", 0.59, 0.7638, 0.8477], ["Sn", 0.2656, 0.4671, 0.9397], ["O", 0.2136, 0.6697, 0.8542], ["O", 0.827, 0.6602, 0.665], ["Sn", 0.548, 0.6149, 0.8148], ["O", 0.4963, 0.5072, 0.6634], ["Hf", 0.0899, 0.0356, 0.8121], ["O", 0.0066, 0.0202, 0.9631], ["O", 0.9103, 0.5522, 0.759], ["Hf", 0.8932, 0.0945, 0.7593], ["O", 0.7219, 0.0844, 0.7858], ["O", 0.0483, 0.3647, 0.8448], ["O", 0.3557, 0.1806, 0.6652], ["Hf", 0.7399, 0.3157, 0.7467], ["O", 0.4559, 0.8045, 0.712], ["O", 0.1988, 0.93, 0.8476], ["Hf", 0.4001, 0.7102, 0.8754], ["N", 0.032, 0.1896, 0.7984], ["Hf", 0.9995, 0.8096, 0.8751], ["Sn", 0.0522, 0.0889, 0.921], ["Hf", 0.8727, 0.2364, 0.818], ["O", 0.858, 0.0542, 0.907], ["O", 0.7763, 0.9558, 0.7206], ["Hf", 0.3963, 0.068, 0.7665], ["O", 0.4578, 0.9015, 0.8525], ["Sn", 0.6663, 0.0169, 0.9333], ["Hf", 0.5728, 0.9233, 0.8136], ["O", 0.919, 0.3979, 0.7159], ["Sn", 0.5168, 0.2474, 0.9306], ["O", 0.2265, 0.2258, 0.8414], ["O", 0.9149, 0.9315, 0.7774], ["Hf", 0.3634, 0.3578, 0.8735], ["O", 0.3584, 0.186, 0.9626], ["O", 0.5923, 0.8344, 0.907], ["Sn", 0.5171, 0.3477, 0.6872], ["Hf", 0.8037, 0.8161, 0.6945], ["Hf", 0.084, 0.5219, 0.7518], ["O", 0.9714, 0.6448, 0.8489], ["O", 0.5891, 0.1246, 0.9092], ["Hf", 0.8451, 0.5036, 0.9323], ["O", 0.9998, 0.5232, 0.9633], ["O", 0.832, 0.1627, 0.667], ["O", 0.4942, 0.516, 0.9636], ["Sn", 0.7631, 0.9105, 0.8712], ["O", 0.0103, 0.6705, 0.9094], ["O", 0.1732, 0.5912, 0.7925], ["Hf", 0.4109, 0.5894, 0.6992], ["O", 0.6038, 0.6544, 0.7205], ["O", 0.1718, 0.8446, 0.9648], ["O", 0.8039, 0.7648, 0.8978], ["O", 0.92, 0.3236, 0.7707], ["O", 0.6748, 0.3433, 0.6627], ["O", 0.6485, 0.473, 0.9191], ["Hf", 0.0301, 0.3218, 0.6918], ["O", 0.1825, 0.3447, 0.6631], ["O", 0.6717, 0.8315, 0.9621], ["O", 0.7565, 0.0641, 0.8443], ["O", 0.8102, 0.6581, 0.9619], ["Hf", 0.2048, 0.7327, 0.9329], ["O", 0.5499, 0.4542, 0.8476], ["O", 0.0225, 0.2031, 0.7253], ["O", 0.2103, 0.4941, 0.7193], ["Hf", 0.6253, 0.3606, 0.8189], ["O", 0.8095, 0.3758, 0.8316], ["Hf", 0.6384, 0.6614, 0.9291], ["O", 0.3279, 0.664, 0.664], ["O", 0.6543, 0.834, 0.6647], ["O", 0.9601, 0.9645, 0.6661], ["N", 0.3931, 0.2073, 0.8943], ["O", 0.5111, 0.0006, 0.9636], ["Sn", 0.2113, 0.3827, 0.8129], ["O", 0.6443, 0.1273, 0.7264], ["O", 0.3396, 0.8593, 0.9028], ["O", 0.1155, 0.6816, 0.7195], ["Hf", 0.0132, 0.5013, 0.8701], ["O", 0.9944, 0.4983, 0.6643], ["N", 0.3919, 0.4533, 0.787], ["Sn", 0.1894, 0.7635, 0.8176], ["O", 0.8224, 0.1573, 0.9623], ["O", 0.4885, 0.9892, 0.6654], ["Hf", 0.5382, 0.4682, 0.7536], ["O", 0.0583, 0.8162, 0.7965], ["O", 0.8682, 0.3855, 0.9019], ["Hf", 0.9007, 0.5708, 0.6995], ["O", 0.5084, 0.1659, 0.8362], ["N", 0.6859, 0.4415, 0.7193], ["O", 0.1627, 0.831, 0.6634], ["N", 0.3178, 0.6628, 0.9613], ["O", 0.1891, 0.2918, 0.9107], ["N", 0.5644, 0.2829, 0.7735], ["Hf", 0.3962, 0.0389, 0.8714], ["O", 0.1879, 0.5553, 0.906], ["O", 0.3284, 0.9909, 0.7255], ["N", 0.6978, 0.5834, 0.7907]]}, "structure_after_r2scan": {"lattice_angstrom": [[9.228, 5.328, 0.0], [-9.228, 5.328, 0.0], [0.0, 0.0, 43.756]], "sites_fractional": [["Si", 0.9998, 0.5005, 0.626], ["Si", 0.1652, 0.8325, 0.6258], ["Si", 0.9932, 0.9927, 0.6283], ["Si", 0.1702, 0.3336, 0.6254], ["Si", 0.3302, 0.6646, 0.6258], ["Si", 0.3359, 0.1675, 0.6273], ["Si", 0.4988, 0.5008, 0.6247], ["Si", 0.6631, 0.8332, 0.6254], ["Si", 0.4972, 0.9982, 0.6264], ["Si", 0.668, 0.3338, 0.6248], ["Si", 0.8327, 0.6639, 0.6258], ["Si", 0.832, 0.1645, 0.6273], ["C", 0.1656, 0.666, 0.6115], ["C", 0.3329, 0.0001, 0.6122], ["C", 0.1644, 0.1619, 0.6136], ["C", 0.3336, 0.5006, 0.6109], ["C", 0.4975, 0.8324, 0.6117], ["C", 0.5001, 0.3342, 0.6114], ["C", 0.667, 0.6677, 0.6121], ["C", 0.8313, 0.9992, 0.6123], ["C", 0.6659, 0.1644, 0.6125], ["C", 0.834, 0.5, 0.6111], ["C", 0.9981, 0.8313, 0.612], ["C", 0.9994, 0.3317, 0.6127], ["Si", 0.1664, 0.6664, 0.5687], ["Si", 0.3334, 0.0002, 0.569], ["Si", 0.1659, 0.1649, 0.5696], ["Si", 0.3333, 0.5002, 0.5684], ["Si", 0.4994, 0.8332, 0.5687], ["Si", 0.4996, 0.3333, 0.5686], ["Si", 0.667, 0.6671, 0.5687], ["Si", 0.8332, 0.0001, 0.5691], ["Si", 0.6665, 0.1658, 0.569], ["Si", 0.8338, 0.5005, 0.5685], ["Si", 0.9996, 0.8331, 0.569], ["Si", 0.9994, 0.3326, 0.5691], ["C", 0.1667, 0.5, 0.5545], ["C", 0.3333, 0.8333, 0.5545], ["C", 0.1667, 1.0, 0.5545], ["C", 0.3333, 0.3333, 0.5545], ["C", 0.5, 0.6667, 0.5545], ["C", 0.5, 0.1667, 0.5545], ["C", 0.6667, 0.5, 0.5545], ["C", 0.8333, 0.8333, 0.5545], ["C", 0.6667, 1.0, 0.5545], ["C", 0.8333, 0.3333, 0.5545], ["C", 0.0, 0.6667, 0.5545], ["C", 0.0, 0.1667, 0.5545], ["Si", 0.1667, 0.5, 0.5112], ["Si", 0.3333, 0.8333, 0.5112], ["Si", 0.1667, 1.0, 0.5112], ["Si", 0.3333, 0.3333, 0.5112], ["Si", 0.5, 0.6667, 0.5112], ["Si", 0.5, 0.1667, 0.5112], ["Si", 0.6667, 0.5, 0.5112], ["Si", 0.8333, 0.8333, 0.5112], ["Si", 0.6667, 1.0, 0.5112], ["Si", 0.8333, 0.3333, 0.5112], ["Si", 0.0, 0.6667, 0.5112], ["Si", 0.0, 0.1667, 0.5112], ["C", 0.1667, 0.6667, 0.4968], ["C", 0.3333, 0.0, 0.4968], ["C", 0.1667, 0.1667, 0.4968], ["C", 0.3333, 0.5, 0.4968], ["C", 0.5, 0.8333, 0.4968], ["C", 0.5, 0.3333, 0.4968], ["C", 0.6667, 0.6667, 0.4968], ["C", 0.8333, 0.0, 0.4968], ["C", 0.6667, 0.1667, 0.4968], ["C", 0.8333, 0.5, 0.4968], ["C", 0.0, 0.8333, 0.4968], ["C", 0.0, 0.3333, 0.4968], ["Si", 0.1667, 0.6667, 0.4537], ["Si", 0.3333, 0.0, 0.4537], ["Si", 0.1667, 0.1667, 0.4537], ["Si", 0.3333, 0.5, 0.4537], ["Si", 0.5, 0.8333, 0.4537], ["Si", 0.5, 0.3333, 0.4537], ["Si", 0.6667, 0.6667, 0.4537], ["Si", 0.8333, 0.0, 0.4537], ["Si", 0.6667, 0.1667, 0.4537], ["Si", 0.8333, 0.5, 0.4537], ["Si", 0.0, 0.8333, 0.4537], ["Si", 0.0, 0.3333, 0.4537], ["C", 1.0, 0.5, 0.4394], ["C", 0.1667, 0.8333, 0.4394], ["C", 0.0, 0.0, 0.4394], ["C", 0.1667, 0.3333, 0.4394], ["C", 0.3333, 0.6667, 0.4394], ["C", 0.3333, 0.1667, 0.4394], ["C", 0.5, 0.5, 0.4394], ["C", 0.6667, 0.8333, 0.4394], ["C", 0.5, 1.0, 0.4394], ["C", 0.6667, 0.3333, 0.4394], ["C", 0.8333, 0.6667, 0.4394], ["C", 0.8333, 0.1667, 0.4394], ["Si", 1.0, 0.5, 0.3961], ["Si", 0.1667, 0.8333, 0.3961], ["Si", 0.0, 0.0, 0.3961], ["Si", 0.1667, 0.3333, 0.3961], ["Si", 0.3333, 0.6667, 0.3961], ["Si", 0.3333, 0.1667, 0.3961], ["Si", 0.5, 0.5, 0.3961], ["Si", 0.6667, 0.8333, 0.3961], ["Si", 0.5, 1.0, 0.3961], ["Si", 0.6667, 0.3333, 0.3961], ["Si", 0.8333, 0.6667, 0.3961], ["Si", 0.8333, 0.1667, 0.3961], ["C", 0.1667, 0.6667, 0.3817], ["C", 0.3333, 0.0, 0.3817], ["C", 0.1667, 0.1667, 0.3817], ["C", 0.3333, 0.5, 0.3817], ["C", 0.5, 0.8333, 0.3817], ["C", 0.5, 0.3333, 0.3817], ["C", 0.6667, 0.6667, 0.3817], ["C", 0.8333, 0.0, 0.3817], ["C", 0.6667, 0.1667, 0.3817], ["C", 0.8333, 0.5, 0.3817], ["C", 0.0, 0.8333, 0.3817], ["C", 0.0, 0.3333, 0.3817], ["H", 0.1667, 0.6667, 0.3573], ["H", 0.3333, 0.0, 0.3573], ["H", 0.1667, 0.1667, 0.3573], ["H", 0.3333, 0.5, 0.3573], ["H", 0.5, 0.8333, 0.3573], ["H", 0.5, 0.3333, 0.3573], ["H", 0.6667, 0.6667, 0.3573], ["H", 0.8333, 0.0, 0.3573], ["H", 0.6667, 0.1667, 0.3573], ["H", 0.8333, 0.5, 0.3573], ["H", 0.0, 0.8333, 0.3573], ["H", 0.0, 0.3333, 0.3573], ["Si", 0.0023, 0.5071, 0.9997], ["Si", 0.1675, 0.8372, 0.0009], ["Si", 0.9988, 0.0005, 0.9998], ["Si", 0.1659, 0.3323, 0.0082], ["Si", 0.3305, 0.6672, 0.9997], ["Si", 0.341, 0.1689, 0.9989], ["Si", 0.4998, 0.5006, 0.9997], ["Si", 0.6672, 0.832, 0.9992], ["Si", 0.5012, 0.9978, 0.9997], ["Si", 0.6698, 0.3328, 0.0006], ["Si", 0.8306, 0.6666, 0.9986], ["Si", 0.8291, 0.1621, 0.9989], ["C", 0.167, 0.669, 0.0152], ["C", 0.3361, 0.0023, 0.0144], ["C", 0.1697, 0.1664, 0.0138], ["C", 0.3333, 0.5003, 0.0146], ["C", 0.5002, 0.8312, 0.0141], ["C", 0.5031, 0.336, 0.014], ["C", 0.6655, 0.666, 0.014], ["C", 0.8328, 0.9996, 0.0143], ["C", 0.6669, 0.1659, 0.0147], ["C", 0.8342, 0.5018, 0.0142], ["C", 0.9977, 0.8335, 0.0138], ["C", 0.9981, 0.3337, 0.0129], ["Si", 0.1667, 0.6676, 0.0576], ["Si", 0.3346, 0.0007, 0.0573], ["Si", 0.1674, 0.1658, 0.0581], ["Si", 0.3341, 0.5007, 0.0585], ["Si", 0.4999, 0.8331, 0.0571], ["Si", 0.5012, 0.3338, 0.0572], ["Si", 0.6669, 0.6665, 0.0572], ["Si", 0.8321, 0.999, 0.0572], ["Si", 0.6662, 0.1658, 0.0574], ["Si", 0.8336, 0.5011, 0.0572], ["Si", 0.9985, 0.8326, 0.0571], ["Si", 0.9987, 0.3333, 0.058], ["C", 0.1667, 0.5, 0.0718], ["C", 0.3333, 0.8333, 0.0718], ["C", 0.1667, 1.0, 0.0718], ["C", 0.3333, 0.3333, 0.0718], ["C", 0.5, 0.6667, 0.0718], ["C", 0.5, 0.1667, 0.0718], ["C", 0.6667, 0.5, 0.0718], ["C", 0.8333, 0.8333, 0.0718], ["C", 0.6667, 1.0, 0.0718], ["C", 0.8333, 0.3333, 0.0718], ["C", 0.0, 0.6667, 0.0718], ["C", 0.0, 0.1667, 0.0718], ["Si", 0.1667, 0.5, 0.1151], ["Si", 0.3333, 0.8333, 0.1151], ["Si", 0.1667, 1.0, 0.1151], ["Si", 0.3333, 0.3333, 0.1151], ["Si", 0.5, 0.6667, 0.1151], ["Si", 0.5, 0.1667, 0.1151], ["Si", 0.6667, 0.5, 0.1151], ["Si", 0.8333, 0.8333, 0.1151], ["Si", 0.6667, 1.0, 0.1151], ["Si", 0.8333, 0.3333, 0.1151], ["Si", 0.0, 0.6667, 0.1151], ["Si", 0.0, 0.1667, 0.1151], ["C", 0.1667, 0.6667, 0.1295], ["C", 0.3333, 0.0, 0.1295], ["C", 0.1667, 0.1667, 0.1295], ["C", 0.3333, 0.5, 0.1295], ["C", 0.5, 0.8333, 0.1295], ["C", 0.5, 0.3333, 0.1295], ["C", 0.6667, 0.6667, 0.1295], ["C", 0.8333, 0.0, 0.1295], ["C", 0.6667, 0.1667, 0.1295], ["C", 0.8333, 0.5, 0.1295], ["C", 0.0, 0.8333, 0.1295], ["C", 0.0, 0.3333, 0.1295], ["Si", 0.1667, 0.6667, 0.1726], ["Si", 0.3333, 0.0, 0.1726], ["Si", 0.1667, 0.1667, 0.1726], ["Si", 0.3333, 0.5, 0.1726], ["Si", 0.5, 0.8333, 0.1726], ["Si", 0.5, 0.3333, 0.1726], ["Si", 0.6667, 0.6667, 0.1726], ["Si", 0.8333, 0.0, 0.1726], ["Si", 0.6667, 0.1667, 0.1726], ["Si", 0.8333, 0.5, 0.1726], ["Si", 0.0, 0.8333, 0.1726], ["Si", 0.0, 0.3333, 0.1726], ["C", 1.0, 0.5, 0.1869], ["C", 0.1667, 0.8333, 0.1869], ["C", 0.0, 0.0, 0.1869], ["C", 0.1667, 0.3333, 0.1869], ["C", 0.3333, 0.6667, 0.1869], ["C", 0.3333, 0.1667, 0.1869], ["C", 0.5, 0.5, 0.1869], ["C", 0.6667, 0.8333, 0.1869], ["C", 0.5, 1.0, 0.1869], ["C", 0.6667, 0.3333, 0.1869], ["C", 0.8333, 0.6667, 0.1869], ["C", 0.8333, 0.1667, 0.1869], ["Si", 1.0, 0.5, 0.2302], ["Si", 0.1667, 0.8333, 0.2302], ["Si", 0.0, 0.0, 0.2302], ["Si", 0.1667, 0.3333, 0.2302], ["Si", 0.3333, 0.6667, 0.2302], ["Si", 0.3333, 0.1667, 0.2302], ["Si", 0.5, 0.5, 0.2302], ["Si", 0.6667, 0.8333, 0.2302], ["Si", 0.5, 1.0, 0.2302], ["Si", 0.6667, 0.3333, 0.2302], ["Si", 0.8333, 0.6667, 0.2302], ["Si", 0.8333, 0.1667, 0.2302], ["C", 0.1667, 0.6667, 0.2446], ["C", 0.3333, 0.0, 0.2446], ["C", 0.1667, 0.1667, 0.2446], ["C", 0.3333, 0.5, 0.2446], ["C", 0.5, 0.8333, 0.2446], ["C", 0.5, 0.3333, 0.2446], ["C", 0.6667, 0.6667, 0.2446], ["C", 0.8333, 0.0, 0.2446], ["C", 0.6667, 0.1667, 0.2446], ["C", 0.8333, 0.5, 0.2446], ["C", 0.0, 0.8333, 0.2446], ["C", 0.0, 0.3333, 0.2446], ["H", 0.1667, 0.6667, 0.269], ["H", 0.3333, 0.0, 0.269], ["H", 0.1667, 0.1667, 0.269], ["H", 0.3333, 0.5, 0.269], ["H", 0.5, 0.8333, 0.269], ["H", 0.5, 0.3333, 0.269], ["H", 0.6667, 0.6667, 0.269], ["H", 0.8333, 0.0, 0.269], ["H", 0.6667, 0.1667, 0.269], ["H", 0.8333, 0.5, 0.269], ["H", 0.0, 0.8333, 0.269], ["H", 0.0, 0.3333, 0.269], ["O", 0.9445, 0.9261, 0.8476], ["O", 0.562, 0.7813, 0.7858], ["Hf", 0.2934, 0.837, 0.6964], ["O", 0.4606, 0.5584, 0.9038], ["Sn", 0.6417, 0.9884, 0.6938], ["O", 0.3472, 0.5209, 0.848], ["O", 0.6799, 0.3326, 0.963], ["O", 0.2515, 0.1006, 0.7818], ["O", 0.393, 0.382, 0.7164], ["O", 0.1203, 0.9663, 0.9047], ["O", 0.3818, 0.9089, 0.7951], ["Hf", 0.8897, 0.725, 0.7676], ["O", 0.9108, 0.7523, 0.7211], ["N", 0.6002, 0.7691, 0.8456], ["Sn", 0.3036, 0.4941, 0.9358], ["O", 0.2334, 0.6792, 0.8519], ["O", 0.828, 0.6584, 0.664], ["Sn", 0.5586, 0.6237, 0.8119], ["O", 0.4969, 0.5031, 0.6626], ["Hf", 0.0912, 0.0345, 0.8106], ["O", 0.0038, 0.0117, 0.9633], ["O", 0.913, 0.5515, 0.7562], ["Hf", 0.8949, 0.0932, 0.7575], ["O", 0.7247, 0.0894, 0.7847], ["O", 0.0543, 0.3735, 0.8433], ["O", 0.3565, 0.178, 0.6644], ["Hf", 0.7454, 0.3154, 0.7462], ["O", 0.4591, 0.8034, 0.7105], ["O", 0.2029, 0.9302, 0.8466], ["Hf", 0.415, 0.7179, 0.8737], ["N", 0.0377, 0.1901, 0.7975], ["Hf", 0.0074, 0.811, 0.8743], ["Sn", 0.06, 0.0911, 0.9227], ["Hf", 0.8812, 0.2417, 0.8161], ["O", 0.8702, 0.0579, 0.9062], ["O", 0.7779, 0.9519, 0.7198], ["Hf", 0.397, 0.0669, 0.7665], ["O", 0.4802, 0.9158, 0.8541], ["Sn", 0.6709, 0.0182, 0.9331], ["Hf", 0.5793, 0.93, 0.8127], ["O", 0.9218, 0.3966, 0.7146], ["Sn", 0.5151, 0.2432, 0.9305], ["O", 0.2374, 0.2297, 0.8411], ["O", 0.9209, 0.9325, 0.7756], ["Hf", 0.3874, 0.3682, 0.8709], ["O", 0.3532, 0.1806, 0.962], ["O", 0.6027, 0.8401, 0.9062], ["Sn", 0.5172, 0.3425, 0.6866], ["Hf", 0.8063, 0.8134, 0.6933], ["Hf", 0.0886, 0.5223, 0.7503], ["O", 0.9866, 0.6453, 0.8482], ["O", 0.5991, 0.1307, 0.9092], ["Hf", 0.8484, 0.4923, 0.9311], ["O", 0.0011, 0.5174, 0.9626], ["O", 0.8328, 0.1603, 0.6659], ["O", 0.4864, 0.5086, 0.9622], ["Sn", 0.7715, 0.9161, 0.87], ["O", 0.0155, 0.6674, 0.9087], ["O", 0.1761, 0.5961, 0.7907], ["Hf", 0.4106, 0.5862, 0.6977], ["O", 0.6046, 0.6504, 0.7184], ["O", 0.1717, 0.8429, 0.9644], ["O", 0.8103, 0.7648, 0.8963], ["O", 0.9289, 0.3207, 0.7682], ["O", 0.6751, 0.3428, 0.6617], ["O", 0.6567, 0.4731, 0.9177], ["Hf", 0.03, 0.3175, 0.6911], ["O", 0.1831, 0.3455, 0.6623], ["O", 0.6733, 0.8294, 0.9615], ["O", 0.7689, 0.0689, 0.8426], ["O", 0.8119, 0.6557, 0.961], ["Hf", 0.2077, 0.738, 0.9323], ["O", 0.5642, 0.4617, 0.8459], ["O", 0.0239, 0.1949, 0.7235], ["O", 0.2105, 0.4902, 0.718], ["Hf", 0.6235, 0.359, 0.8155], ["O", 0.8098, 0.3787, 0.8229], ["Hf", 0.6607, 0.6677, 0.9288], ["O", 0.3287, 0.6625, 0.6631], ["O", 0.6551, 0.8317, 0.6637], ["O", 0.96, 0.9631, 0.6649], ["N", 0.3977, 0.209, 0.8937], ["O", 0.5086, 0.9939, 0.9627], ["Sn", 0.2189, 0.3807, 0.8128], ["O", 0.6592, 0.1307, 0.7247], ["O", 0.3392, 0.8644, 0.9023], ["O", 0.1207, 0.6808, 0.7179], ["Hf", 0.0384, 0.5119, 0.8709], ["O", 0.9953, 0.4982, 0.6633], ["N", 0.3968, 0.4575, 0.7861], ["Sn", 0.1883, 0.7604, 0.8163], ["O", 0.8263, 0.1583, 0.9619], ["O", 0.492, 0.989, 0.6646], ["Hf", 0.5379, 0.4644, 0.7515], ["O", 0.0625, 0.8168, 0.7948], ["O", 0.8809, 0.3855, 0.8999], ["Hf", 0.9038, 0.569, 0.6984], ["O", 0.5049, 0.1647, 0.8336], ["N", 0.6881, 0.439, 0.7179], ["O", 0.1667, 0.8318, 0.6627], ["N", 0.3136, 0.6535, 0.961], ["O", 0.1996, 0.2985, 0.9185], ["N", 0.5613, 0.2817, 0.7705], ["Hf", 0.3999, 0.0408, 0.8698], ["O", 0.209, 0.567, 0.9041], ["O", 0.338, 0.9946, 0.7251], ["N", 0.7004, 0.5828, 0.7876]]}, "definitions": "The barrier for holes is the channel's valence edge less the insulator's, and that for electrons is the insulator's conduction edge less the channel's. By our own rule, the glass's valence edge passes over one filled level for every 20 anions, which in oxides usually puts it 0.2 to 0.7 eV under the highest, and with nitrogen can put it further. Its conduction edge passes over up to as many empty levels that are spread over fewer than ten atoms.", "run_times": ["r²SCAN and HSE06 on the channel's crystal (8 atoms): 8 s on 16 vCPUs (Intel Xeon).", "melt, quench and vibrations of the glass with PET-MAD, 6 runs (105 atoms): 1,561 to 1,660 s each on 4 vCPUs (AMD EPYC).", "r²SCAN relaxation of the glass in the DFT code, 6 runs (105 atoms): 185 to 897 s each on 16 vCPUs (AMD EPYC).", "levels of the glass in the DFT code, once with HSE06 and twice with dielectric-dependent PBE0, 6 runs (105 atoms): 459 to 906 s each on 16 vCPUs (AMD EPYC, Intel Xeon).", "melt and quench of the insulator on the channel with PET-MAD, 10 runs (275 atoms): 801 to 3,476 s each on 16 vCPUs (AMD EPYC, Intel Xeon).", "r²SCAN relaxation of the stack in the DFT code, 10 runs (371 atoms): 327 to 1,186 s each on 16 vCPUs (AMD EPYC, Intel Xeon)."]}